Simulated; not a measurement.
{"formula": "YbPuO4", "space_group": "R-3m", "property": "orbital make-up of the electronic states", "method": {"name": "r²SCAN+U (U = 1 eV on Pu), with Löwdin's projections of the states", "program": "dft", "known_error": "We haven't tested it with a U on an f shell, and without a U another choice of orbitals often changes a share by 10 to 60% of itself, and typically moves a centre by 0.1 eV, or by 0.3 for an early metal's d and 0.7 for a metal's p."}, "notes": ["The DFT code projects the states on free atoms' orbitals, made orthogonal by Löwdin's method, and our own script averages over energy, so counts and shares are approximate.", "A shell's centre is the mean energy of the middle 80% of its filled states, over all its element's atoms, and its marks are the means around their 10% and 90% points. Its count includes its share of the bonds, so a formally empty shell has one too.", "What a shell has below the lowest energy that is counted, as in the 2s bands of N, O and F, is left out, so its count can be short.", "Energies are from the valence-band top, and states are counted down to −12 eV. A shell may have gaps between its marks, so its centre is a mean and needn't be a level. Weight in a distant band can pull a mark far out, and the centre too.", "The U lowers the filled states of the shell that it acts on and raises the empty ones, so these figures depend on its size.", "In reality the 5f states of Pu are much changed by spin–orbit coupling and by correlation, which are left out, so their figures are only a rough guide.", "The shares of the highest filled and the lowest empty state are means over any states that are degenerate with them. Those within 0.3 eV can differ, since a flatter band nearby can outweigh that state.", "The rest of the states lies in shells that aren't named, such as most elements' outer s, or in no orbital, as between the atoms. Most metals' empty p shells aren't projected on, so their neighbours' counts and shares take in part of that weight.", "The d shells of Yb and Pu are wide enough to take in part of the neighbours' states, so their weight in the filled states can be too high.", "These states are calculated without spin–orbit coupling, which would split Yb 4f.", "The remaining notes are on the crystal's structure and ground state.", "r²SCAN binds trivalent Yb too weakly, by about 0.6 eV for each Yb atom beyond its usual error, and divalent YbCl₂ by 0.4, in our tests against measurement. It also puts Yb's filled 4f levels too high, which narrows the gap of a compound of divalent Yb or closes it.", "Beside the open 4f shell of trivalent Ce, Eu or Yb, the gap in r²SCAN+U usually opens at the 4f levels, and was 4 to 8 times too narrow in our tests on five oxides.", "With spin–orbit coupling a gap in r²SCAN+U is usually too narrow, so it needn't be nearer the real one than the gap without.", "r²SCAN+U can choose the wrong magnetic order, or give one to a crystal that really has none."], "caution": "The crystal's structure or ground state is in some doubt; see the notes after the results.", "structure": {"cell": {"a": 3.82, "c": 17.567}, "sites": [["Yb", "3a", 0, 0, 0], ["Pu", "3b", 0, 0, 0.5], ["O", "6c", 0, 0, 0.1299], ["O", "6c", 0, 0, 0.3795]], "relaxed_in": "r²SCAN+U (U = 1 eV on Pu)", "starting_structure": "a calculated one from the Alexandria database"}, "values": {"filled_shells": {"Yb 5d": {"electrons_per_atom": 1.1, "centre_eV": -3.34, "lower_mark_eV": -4.6, "upper_mark_eV": -1.5}, "Yb 4f": {"electrons_per_atom": 13.1, "centre_eV": -1.48, "lower_mark_eV": -2.5, "upper_mark_eV": -0.5}, "Pu 6d": {"electrons_per_atom": 1.4, "centre_eV": -3.87, "lower_mark_eV": -4.9, "upper_mark_eV": -1.8}, "Pu 5f": {"electrons_per_atom": 4.7, "centre_eV": -1.63, "lower_mark_eV": -3.5, "upper_mark_eV": -0.6}, "O 2p": {"electrons_per_atom": 4.7, "centre_eV": -2.66, "lower_mark_eV": -4.4, "upper_mark_eV": -1.0}}, "shares_within_0.3_eV_of_the_valence_band_top_percent": {"Yb 4f": 46, "O 2p": 35, "Pu 5f": 17, "Pu 6d": 1, "the rest": 2}, "shares_within_0.3_eV_of_the_conduction_band_bottom_percent": {"Yb 4f": 84, "O 2p": 10, "Pu 5f": 4, "the rest": 1}, "shares_of_the_highest_filled_state_percent": {"O 2p": 46, "Yb 4f": 27, "Pu 5f": 24, "the rest": 3}, "shares_of_the_lowest_empty_state_percent": {"Yb 4f": 96, "O 2p": 2, "the rest": 2}, "other_spins_edge_below_the_valence_band_top_eV": 0.82, "other_spins_edge_above_the_conduction_band_bottom_eV": 1.67, "top_and_bottom_have_opposite_spins": false}, "ground_state": {"method": "r²SCAN+U", "program": "dft", "energy_above_hull_meV_per_atom": 0, "magnetic_order": "ferrimagnetic"}, "notes_on_the_results": {"notes": ["The remaining notes are on the crystal's structure and ground state.", "The ground state's moments on plutonium are the spins alone, without the orbital moments that spin–orbit coupling brings. The real moments on plutonium, and their order, may be quite different, or they may vanish.", "The electrons with a U may settle in several states, and this is the lowest that a search found in this cell."]}, "run_times": {"this_property": ["r²SCAN+U single point with density of states (6 atoms, 9×9×9 k-mesh, 17×17×17 k-mesh for the density of states, spin-polarised): 30 s on 16 vCPUs (AMD EPYC)."]}}